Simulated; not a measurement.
{"film": "Ru", "face": "Ru(10-11)", "precursor": "Ru(EtCp)(dmpd)", "co_reactants": ["O3"], "abbreviations": {"dmpd": "2,4-dimethylpentadienyl, C7H11", "Hdmpd": "2,4-dimethyl-1,3-pentadiene, C7H12", "EtCpH": "1-ethylcyclopentadiene, C7H10", "EtCp": "ethylcyclopentadienyl, C7H9"}, "about": "A calculated cycle of thermal atomic layer deposition (ALD), in growth on one face of the film itself, so it says nothing of nucleation on another material. Its values are calculated, and use a measurement only where they say so. The precursor and the process may never have been tried, and volatility wasn't calculated. * marks an adsorbed species, (g) a gas and (s) a solid. Formulas show which atoms are joined, and no multiple bonds.", "caveat": "In rev-vdW-DF2's tests of this slab with Cl, CO and an adatom, a finer k-mesh than the energies' moved an energy of adsorption by up to 0.02 eV (1.0%), a wider cell (where the site was the same) by 0.008 eV (0.4%), and more held layers by 0.09 eV (4.8%), where the percentages are of those energies' mean size.", "series": ["Thermal ALD on Ru(10-11) with O3, in which the metal's precursor changes", "Thermal ALD on Ru(10-11) from Ru(EtCp)(dmpd), in which the co-reactant changes", "Thermal ALD from Ru(EtCp)(dmpd) and O3, in which the film or its face changes"], "conditions": "Ru(EtCp)(dmpd) at 10 Pa for 2 s, then O3 at 100 Pa for 10 s, each followed by 5 s in vacuum.", "method": {"slab": "The slab was cut from the crystal at rev-vdW-DF2's lattice (a = 2.711, c = 4.276 Å), and is 6.5 Å thick, with its lowest 50% of atoms held. In rev-vdW-DF2 its surface energy is 10% above that of the lowest face that was tried, (0001).", "dft": "Plane-wave PAW DFT in our DFT code. Each adsorbed fragment and each step was calculated alone on a slab about 11 to 14 Å wide. Learned potentials proposed poses and paths, and rev-vdW-DF2 gave the structures and the adsorbates' harmonic vibrations. r²SCAN+rVV10, optB88-vdW and RPBE are single points on those. optB88-vdW is close kin to rev-vdW-DF2, so their agreement shows little. RPBE has no dispersion, and can leave a molecule unbound on those structures, which acts as a false barrier to its landing, so its kinetics means little for bulky precursors.", "network": "The steps were listed by rule: the loss of each ligand, the scissions of small fragments, chosen transfers of H and of ligands, and the ways to volatile products. A step outside that list may be faster. A metal complex or silane that any of our cycles doses is taken only in the pose in which it lands, even where a step makes it on the face. Some have a form that is lower by 0.2 to about 2 eV, so such a step can be far too slow. A larger ligand breaks down only by the one or two routes that a rough search with the learned potential PET-MAD found easiest, and takes H in one order. That choice matters: for one Ru precursor, adding other cycles' carbon fragments cut the growth 7 to 600 times, and the precursor's own deposition thousands of times.", "rates": "Harmonic transition-state theory, on the adsorbates' own modes less a saddle's lowest, with those under 50 cm⁻¹ raised to that, and ideal gases with their full entropy. There's no tunnelling, and equivalent paths count once. Diffusion and a molecule's landing in its adsorbed state are assumed to have no barrier. An atom joins or leaves a solid, with no barrier, as a bare adatom. On a flat face a lone one usually lies well above the solid, so the last ligand may leave more easily at a real step or island. A metal atom can also do so with one of the face's O, as at a kink, and in a further run with one halogen. Either can give etching, which may or may not be real. Where DFT's layers of a compound film's own elements, or of Al or Zn, gather into islands, atoms also pass straight between those and the solids, which can speed etching as well as growth, though a step's values are a lone adatom's. Other atoms first have to leave theirs.", "simulation": "Our own mean-field rate equations, with 15 sites a nm² and nothing fitted to measurements, ran from the clean face for up to 100 cycles. Residues can go on building up for thousands, so even a growth that isn't marked as still changing may later fall, or stop. By-products never return, one with a metal, Si or B but no C or H leaves no faster than its vapour pressure in that functional allows (where it isn't also a reactant, and the calculated solids and 100 Pa of O2 can make it up; RPBE's is often many powers of ten above the others', and can give false etching), and the face keeps its structure. In a cycle, residues stay on top and block the face, and a solid that their chemical potentials favour is only noted. The precursor was also run by itself, on the steps that all its cycles on this face share, and once more with its metal's carbides, nitrides, oxides and phosphides free to grow and one atomic layer of the film within reach. Any carbon of its own can also become graphite, with no barrier, in a third such run, and in no other. In those three its own O, and its N except on a nitride, are crowded as its other fragments are. No other solid has a surface of its own, so the model can miss the growth of an oxide that ends a real window. The cycles ended sooner only where they repeated exactly, or were very slow to integrate. Any others are marked as still changing if their deposit varied by over 5% plus 0.005 atoms a nm² in the last 30, unless they swing. A swing's mean can depend on the time steps. Bare foreign adatoms that are under 1e-20 a site name no solid, unless the face also holds islands of them, or bare carbon chains.", "crowding": "A fragment's binding weakens as in DFT's layers of it, or of one with the same two or more atoms other than H, and steeply beyond the densest, which a small cell can make too sharp for a large ligand. Any other, and NH3, is raised by the layer's spreading pressure times its van der Waals footprint, and if it's volatile by at most its binding. Any attraction in DFT's layers is left out, unless single atoms gather into islands. A gas with a calculated vapour pressure counts as volatile above 1e-4 Pa, a sharp switch that can itself start or stop the growth. Only this cycle's own layers lend their curves, so another cycle on this face may crowd the same fragment differently. A molecule that may lie on top of the layer takes almost no room, so one that evaporates slowly can pile up past a layer. A metal complex's saddle is raised as its reactants are, and any other by the mean of its two sides. There are no hydrogen bonds between unlike species, so NH3 and H2O are hindered too much. In 5678 of our rev-vdW-DF2 calculations of a fragment or a saddle in a layer of another, made after this rule was chosen, the mean rise was 0.52 eV, and 0.80 eV by this rule, whose mean error was 0.50 eV (77% of the rises' mean size). 40% of those layers were of O, CO, Cl or F, and 75% on pure metals. A full layer can jam, since a step's products need their whole size in it, which can give a false lack of growth. Growth can be very sensitive to those sizes: making one residue 7% smaller cut one cycle's a hundredfold, and giving fragments that differ only in H their own sizes, in place of one, moved some onsets by over 200 K, in several functionals alike. The model also assumes that H crowds only H, that bare metal atoms crowd only each other, that a co-reactant's own O, N, halogen, Si, B, Al or Zn species crowd only each other (but for O beside a halide or oxide precursor), and that all the rest crowd each other. In DFT's layers those groups do crowd each other. The assumption stands in for a real layer's defects and for reactions on top of it, so the groups' amounts can add up to more than a real face holds. One further run has a single group. Where a layer was calculated in two cells, and its lone fragment binds more strongly in the wider one than in the narrower, that gain is left out, as is any smaller repulsion. Here an adsorbed metal atom with two or more O and nothing else is crowded as those O are, since by its footprint it would take the place of a layer of O. DFT's few cells of such oxides among O crowd them less than that, so their escape may be underestimated."}, "checks_against_measurements": ["This model missed our pass mark against published processes (70% of each outcome right, and temperatures within 50 K, better than guessing their median and 75% in order). So did an earlier version, whose cases guided its changes. It ran at its own doses, on flat faces, and is fitted to no case, but wasn't built blind to any. Growth counted, self-limited or not, at any temperature that the paper tried, unless one foreign solid stayed favoured. The figures are rev-vdW-DF2's. Its new cases are too few for a pass. Of 6 processes that grew the metal, it grew it in 3, but all of those are just old cases with one more dose. In 6 that grew an oxide or a nitride, it grew no metal, but nothing else either. For 7 precursors, its temperatures of decomposition were a mean 219 K from the published ones (42% of the absolute temperature; +162 K with its sign), or 120 K (23%; +40 K) if their carbon can become graphite, against 85 K for guessing their median. Many of the published ones are only upper bounds, and one is disputed. On the old cases, which are no test of the changes, it grew the metal in 19 of the 24 that did (RPBE in 4, and rev-vdW-DF2 in 2 if every adsorbate crowds every other), and wrongly in 3 of the 11 that didn't. It was off by 78 K (16%; +58 K) in 18 lowest reported temperatures of growth, against 47 K for guessing, and by 267 K (50%; +255 K) in 8 of decomposition, or 126 K (24%; +37 K) with graphite, against 86 K. Temperatures outside 50 to 650 °C count as those ends, and without graphite 9 of the 15 precursors didn't decompose below 650 °C. Most of the processes that grew the metal burn the ligands of Ru, Rh or Ir, and none confirms the model's growth from a chloride, or of a silicide or an aluminide.", "The model also missed our pass mark on published processes for Co, Cu, Ni, Pt, W and four nitrides, with no silicide or aluminide among them. They were listed beforehand, but the model was then changed after runs on closely related cycles, and a few weren't calculated. In rev-vdW-DF2 it grew the metal in 13 of 15 that did (7 if every adsorbate crowds every other, and 4 in RPBE), though two of those were only a Cu precursor's own decomposition. The count stayed at 13 until more of nitrogen's steps were added, which made it 14, but that came after these results had been seen, so the gain is no test. It grew the metal in just 2 of 12 more that had been set aside as poorer tests. It grew a conducting nitride in 2 of 10 that did, and only from 450 °C. Of 28 that gave an oxide, another nitride or nothing, it wrongly grew the conductor in 11 (4 with that crowding), and nothing in 14. With O₂ or O₃ as the only co-reactant, all 12 processes of Co, Cu, Ni and W really gave oxides, but it gave the metal in 7. It was off by a mean 122 K (23% of the absolute temperature; +89 K with its sign) in 11 lowest reported temperatures of growth, most of all on the nitrides, against 79 K for guessing their median. In 11 temperatures of decomposition, many only bounds and none on Cu or Ni, it was off by 264 K (51%; +264 K), or 135 K (26%; +84 K) with graphite, against 66 K. Those figures count as 650 °C the 2 that didn't grow below that, and the 7 that didn't decompose (1 with graphite).", "Against the tabulated enthalpies of 26 whole reactions of 12 precursors (halides, carbonyls and RuO₄), for each molecule of precursor, the mean absolute error was 1.57 eV (47% of the mean size) in rev-vdW-DF2, 1.59 (47%) in r²SCAN+rVV10, 1.94 (57%) in optB88-vdW and 1.76 (52%) in RPBE. Every one was too far uphill in every method, so the methods' spread doesn't show this error. VASP repeated three of them in all but RPBE, and was a further 0.05 to 0.36 eV uphill (2% to 13% of the error). In rev-vdW-DF2, 93 differences between them of over 0.3 eV (5.1 on average) were 15% off, and 95% had the right sign. So rev-vdW-DF2 missed our pass mark (0.5 eV and 15%). For 3 that burn two precursors' ligands, the mean absolute error was 5.53 eV (8.9% of the mean size) in rev-vdW-DF2, 4.46 (7.1%) in r²SCAN+rVV10, 5.67 (9.1%) in optB88-vdW and 4.88 (7.8%) in RPBE. So rev-vdW-DF2 missed our pass mark (the same).", "Against 15 barriers of small molecules on Ru, Rh, Ir and NiAl, derived from measurements (three are those of functionals that match molecular beams, one of them RPBE), the mean absolute error was 0.41 eV (46% of the mean size) in rev-vdW-DF2, 0.50 (55%) in r²SCAN+rVV10, 0.35 (39%) in optB88-vdW and 0.16 (18%) in RPBE. On average rev-vdW-DF2 put the 7 from the gas 0.56 eV (77%) too low, the 5 splittings on the surface 0.29 eV (31%) too low and the 3 recombinations 0.28 eV (22%) too high. In rev-vdW-DF2, 29 differences between them of over 0.2 eV (0.87 on average) were 58% off, and 86% had the right sign. So rev-vdW-DF2 missed our pass mark (0.2 eV and 25%, with differences under 50% off and 85% right in sign). RPBE met it. Trends between faces are barely tested. No measured case had a halogen, a precursor or a large ligand, or was on Mo or a silicide.", "Against 9 binding energies of H, O and small molecules on Ru, Rh and Ir, derived from measurements, the mean absolute error was 0.33 eV (29% of the mean size) in rev-vdW-DF2, 0.49 (43%) in r²SCAN+rVV10, 0.33 (29%) in optB88-vdW and 0.29 (25%) in RPBE. In rev-vdW-DF2, all of them were too strong. RPBE's error is mostly that of NH₃ and two alkanes, which it binds too weakly or not at all. In rev-vdW-DF2, 7 differences between them of over 0.2 eV (0.61 on average) were 25% off, and 100% had the right sign. So rev-vdW-DF2 missed our pass mark (0.2 eV and 25%, with differences under 50% off and 85% right in sign). Trends between faces are barely tested. No measured case had a halogen, a precursor or a large ligand, or was on Mo or a compound."], "this_network": {"fragments": 123, "steps": {"with a saddle": 202, "with no saddle on their lowest proposed path": 4, "with an estimated top": 10}, "layers": 12}, "how_steps_are_given": "Each functional's list is the reaction energy and the barrier (electronic, in eV), and log10 of the rate constant per second at 200, 300 and 400 °C. All are for the bare face, and count from reactants that lie apart, so crowding changes them. A rate is the constant times each reactant's coverage, and a landing's is for one site at its dose's pressure. The bonds and the prefactor are rev-vdW-DF2's, and the prefactor goes with the electronic barrier at 300 °C. The lists of fastest steps rank only scissions, chosen transfers and desorption, and not additions or most other reverse steps, which may be faster.", "cycle": {"simulation": "rev-vdW-DF2's at 300 °C", "outcome": "self-limited growth", "its last cycle's balance for each Ru atom, to two figures, without traces but with side reactions, which an endless supply of gas can make huge": "Ru(EtCp)(dmpd)(g) + 1.4e+07 O3(g) → Ru(s) + 14 CO2(g) + 0.48 CO(g) + 6.1 H2(g) + 2.1e+07 O2(g) + 3.9 H2O(g)", "route": "One closed route along that cycle's net flows, for one unit of Ru. Others run beside it, so its net reaction needn't be the balance.", "net": {"reaction": "Ru(EtCp)(dmpd)(g) + 10 O3(g) → Ru(s) + 14 CO2(g) + 8 H2(g) + 2 H2O(g)", "electronic energy, and free energy at 200, 300 and 400 °C with each gas at 1 bar, in eV": {"rev-vdW-DF2": [-72.25, -81.23, -82.89, -84.55], "r²SCAN+rVV10": [-75.82, -84.79, -86.45, -88.12], "optB88-vdW": [-73.07, -82.05, -83.71, -85.37], "RPBE": [-73.5, -82.48, -84.14, -85.8]}, "agreement": "The functionals agree on the sign at 300 °C, where they differ by up to 3.56 eV, or 4% of its mean size.", "by_other_methods": {"about": "Enthalpy at 298 K, partly from measurement. The gases and the solid's free atoms are in each method, in Gaussians, with rev-vdW-DF2's vibrations. The atoms condense by their elements' measured enthalpies of sublimation (CRC Handbook, 2000), and a compound forms from its elements in rev-vdW-DF2. It has no spin–orbit coupling, whose lowering of a heavy atom would put deposition further downhill. No rate or simulation uses it. Against the tabulated enthalpies of 12 reductions of gaseous halides and oxides by H₂, the mean absolute error was 0.46 eV (20% of the mean size) in ωB97M-V, 0.55 (23%) in ωB97M(2) and 0.35 (15%) in CCSD(T). So ωB97M-V missed our pass mark (0.5 eV and 15%). On the 26 reactions by which the slabs' methods were checked, the mean absolute error was 0.72 eV (21% of the mean size) in ωB97M-V, 0.85 (25%) in ωB97M(2) and 0.32 (9.4%) in CCSD(T). On the 3 that burn ligands, the mean absolute error was 1.68 eV (2.7% of the mean size) in ωB97M-V, 1.68 (2.7%) in ωB97M(2) and 0.32 (2.1%) in CCSD(T) (on the 1 that gave a value). No scored case had Rh or Ir.", "enthalpy_at_25_°C_eV": {"CCSD(T)": -78.53, "ωB97M-V": -81.03, "ωB97M(2)": -80.4}}}, "doses": [{"dose": "Ru(EtCp)(dmpd)", "sum": "Ru(EtCp)(dmpd)(g) → Ru(s) + 2 CCHCHC* + 8 H2(g) + 6 C*", "steps": [{"step": "Ru(EtCp)(dmpd)(g) → Ru(EtCp)(dmpd)*", "rev-vdW-DF2": [-1.8, 0.0, 3.7, 3.6, 3.6], "r²SCAN+rVV10": [-2.29, 0.0, 3.7, 3.6, 3.6], "optB88-vdW": [-1.74, 0.0, 3.7, 3.6, 3.6], "RPBE": [0.75, 0.75, -8.8, -7.5, -6.5]}, {"step": "Ru(EtCp)(dmpd)* → Ru(cyclo[C(CHCH3)CHCHCHCH])(dmpd)* + H*", "rev-vdW-DF2": [-3.06, 0.34, 10.5, 10.9, 11.2], "r²SCAN+rVV10": [-3.33, 0.36, 10.3, 10.8, 11.1], "optB88-vdW": [-2.86, 0.5, 8.8, 9.5, 10.0], "RPBE": [-1.83, 0.3, 10.9, 11.2, 11.5], "bonds_at_the_saddle": "C–H 1.47 Å", "log10_prefactor": 13.9}, {"step": "Ru(cyclo[C(CHCH3)CHCHCHCH])(dmpd)* → Ru(dmpd)* + cyclo[C(CHCH3)CHCHCHCH]*", "rev-vdW-DF2": [-1.03, 0.37, 9.7, 10.2, 10.6], "r²SCAN+rVV10": [-1.13, 9.2, 9.8, 10.2], "optB88-vdW": [-0.98, 0.45, 8.8, 9.4, 9.9], "RPBE": [-1.15, 9.2, 9.8, 10.2], "bonds_at_the_saddle": "Ru–C 2.52 Å", "log10_prefactor": 13.4}, {"step": "Ru(dmpd)* → Ru* + dmpd*", "note": "Its lowest proposed path had no saddle. Any further barrier is the height of a pose on that path over the lowest one.", "rev-vdW-DF2": [-0.09, 9.2, 9.9, 10.4], "r²SCAN+rVV10": [-0.05, 0.47, 8.6, 9.4, 9.9], "optB88-vdW": [0.02, 0.47, 8.7, 9.4, 10.0], "RPBE": [0.01, 0.58, 7.5, 8.4, 9.1], "log10_prefactor": 13.5}, {"step": "dmpd* → CH3C(CH2)CC(CH2)CH3* + H*", "rev-vdW-DF2": [0.29, 11.2, 11.5, 11.8], "r²SCAN+rVV10": [-0.45, 0.31, 10.9, 11.4, 11.7], "optB88-vdW": [-0.39, 0.34, 10.7, 11.2, 11.5], "RPBE": [-0.42, 0.33, 10.8, 11.2, 11.6], "bonds_at_the_saddle": "C–H 1.63 Å", "log10_prefactor": 14.1}, {"step": "CH3C(CH2)CC(CH2)CH3* → CH3C(CH)CC(CH2)CH3* + H*", "rev-vdW-DF2": [-0.51, 0.24, 11.6, 11.9, 12.2], "r²SCAN+rVV10": [-0.66, 0.24, 11.6, 11.9, 12.1], "optB88-vdW": [-0.36, 0.27, 11.3, 11.7, 11.9], "RPBE": [-0.45, 0.27, 11.3, 11.7, 11.9], "bonds_at_the_saddle": "C–H 1.58 Å", "log10_prefactor": 14.0}, {"step": "CH3C(CH)CC(CH2)CH3* → CH3C(CH)CC(CH)CH3* + H*", "rev-vdW-DF2": [-0.42, 0.43, 10.0, 10.7, 11.1], "r²SCAN+rVV10": [-0.48, 0.47, 9.6, 10.3, 10.8], "optB88-vdW": [-0.37, 0.46, 9.7, 10.4, 10.9], "RPBE": [0.5, 9.3, 10.1, 10.6], "bonds_at_the_saddle": "C–H 1.54 Å", "log10_prefactor": 14.5}, {"step": "CH3C(CH)CC(CH)CH3* → CH3C(C)CC(CH)CH3* + H*", "rev-vdW-DF2": [-0.3, 0.63, 8.2, 9.1, 9.8], "r²SCAN+rVV10": [-0.34, 0.67, 7.8, 8.8, 9.5], "optB88-vdW": [-0.24, 0.67, 7.7, 8.8, 9.5], "RPBE": [-0.24, 0.7, 7.4, 8.5, 9.3], "bonds_at_the_saddle": "C–H 1.66 Å", "log10_prefactor": 14.7}, {"step": "cyclo[C(CHCH3)CHCHCHCH]* → cyclo[C(CHCH2)CHCHCHCH]* + H*", "rev-vdW-DF2": [-0.44, 0.32, 10.7, 11.1, 11.4], "r²SCAN+rVV10": [-0.5, 0.31, 10.8, 11.2, 11.5], "optB88-vdW": [-0.39, 9.7, 10.3, 10.7], "RPBE": [-0.25, 0.45, 9.3, 9.9, 10.4], "bonds_at_the_saddle": "C–H 1.48 Å", "log10_prefactor": 13.9}, {"step": "cyclo[C(CHCH2)CHCHCHCH]* → cyclo[C(CHCH)CHCHCHCH]* + H*", "rev-vdW-DF2": [-0.28, 0.42, 9.8, 10.4, 10.8], "r²SCAN+rVV10": [-0.37, 0.43, 9.7, 10.3, 10.8], "optB88-vdW": [-0.18, 0.47, 9.3, 10.0, 10.5], "RPBE": [-0.22, 0.47, 9.3, 10.0, 10.5], "bonds_at_the_saddle": "C–H 1.63 Å", "log10_prefactor": 14.1}, {"step": "CH3C(C)CC(CH)CH3* → CH3C(C)CH* + CH3CC*", "rev-vdW-DF2": [-0.5, 0.79, 5.6, 7.0, 8.0], "r²SCAN+rVV10": [-0.58, 0.81, 5.4, 6.8, 7.8], "optB88-vdW": [0.89, 4.6, 6.1, 7.2], "RPBE": [-0.58, 0.91, 4.3, 5.9, 7.1], "bonds_at_the_saddle": "C–C 1.92 Å", "log10_prefactor": 13.9}, {"step": "cyclo[C(CHCH)CHCHCHCH]* → cyclo[C(CHC)CHCHCHCH]* + H*", "rev-vdW-DF2": [-0.42, 0.4, 10.0, 10.6, 11.0], "r²SCAN+rVV10": [-0.48, 0.4, 10.1, 10.6, 11.0], "optB88-vdW": [-0.33, 0.46, 9.3, 10.0, 10.5], "RPBE": [-0.38, 0.44, 9.5, 10.2, 10.7], "bonds_at_the_saddle": "C–H 1.61 Å", "log10_prefactor": 14.1}, {"step": "cyclo[C(CHC)CHCHCHCH]* → CHCHCHCHCCHC*", "rev-vdW-DF2": [0.11, 0.82, 5.0, 6.3, 7.3], "r²SCAN+rVV10": [0.05, 0.84, 4.7, 6.1, 7.1], "optB88-vdW": [0.16, 0.9, 4.1, 5.6, 6.7], "RPBE": [0.21, 0.91, 4.0, 5.5, 6.6], "bonds_at_the_saddle": "C–C 1.87 Å", "log10_prefactor": 13.5}, {"step": "CHCHCHCHCCHC* → CCHCHCHCCHC* + H*", "rev-vdW-DF2": [-0.68, 0.22, 12.1, 12.4, 12.6], "r²SCAN+rVV10": [-0.8, 0.2, 12.4, 12.6, 12.7], "optB88-vdW": [-0.57, 0.32, 11.0, 11.5, 11.8], "RPBE": [-0.68, 0.25, 11.8, 12.1, 12.3], "bonds_at_the_saddle": "C–H 1.46 Å", "log10_prefactor": 14.3}, {"step": "CCHCHCHCCHC* → CCHCCHCHCC* + H*", "rev-vdW-DF2": [0.11, 0.89, 5.3, 6.7, 7.8], "r²SCAN+rVV10": [0.07, 0.88, 5.4, 6.8, 7.8], "optB88-vdW": [0.15, 0.95, 4.7, 6.2, 7.3], "RPBE": [0.16, 0.98, 4.3, 5.9, 7.0], "bonds_at_the_saddle": "C–H 1.69 Å", "log10_prefactor": 14.5}, {"step": "CCHCCHCHCC* → CHCCHCHCC* + C*", "rev-vdW-DF2": [-0.64, 0.95, 3.9, 5.6, 6.8], "r²SCAN+rVV10": [-0.74, 0.95, 3.9, 5.6, 6.8], "optB88-vdW": [-0.55, 1.06, 2.8, 4.7, 6.0], "RPBE": [-0.55, 0.97, 3.7, 5.4, 6.6], "bonds_at_the_saddle": "C–C 1.79 Å", "log10_prefactor": 13.9}, {"step": "CHCCHCHCC* → CCHCHCC* + CH*", "rev-vdW-DF2": [-0.53, 0.98, 3.7, 5.5, 6.8], "r²SCAN+rVV10": [-0.61, 1.02, 3.3, 5.2, 6.5], "optB88-vdW": [-0.51, 1.03, 3.2, 5.0, 6.4], "RPBE": [-0.65, 0.9, 4.6, 6.2, 7.4], "bonds_at_the_saddle": "C–C 1.86 Å", "log10_prefactor": 14.1}, {"step": "CH3C(C)CH* → CH3CC* + CH*", "rev-vdW-DF2": [-0.68, 0.59, 7.0, 8.0, 8.8], "r²SCAN+rVV10": [-0.74, 0.63, 6.6, 7.7, 8.5], "optB88-vdW": [-0.68, 0.64, 6.5, 7.6, 8.4], "RPBE": [-0.66, 0.66, 6.3, 7.4, 8.2], "bonds_at_the_saddle": "C–C 1.84 Å", "log10_prefactor": 13.2}, {"step": "CCHCHCC* → CCHCHC* + C*", "rev-vdW-DF2": [-1.15, 0.76, 5.2, 6.5, 7.5], "r²SCAN+rVV10": [-1.35, 0.71, 5.7, 7.0, 7.9], "optB88-vdW": [-0.95, 0.93, 3.5, 5.1, 6.3], "RPBE": [-0.91, 0.91, 3.6, 5.2, 6.4], "bonds_at_the_saddle": "C–C 1.83 Å", "log10_prefactor": 13.3}, {"step": "CH3CC* → CH3C* + C*", "times": "2", "rev-vdW-DF2": [-0.88, 0.58, 7.5, 8.5, 9.3], "r²SCAN+rVV10": [-1.04, 0.55, 7.8, 8.8, 9.5], "optB88-vdW": [-0.75, 0.69, 6.4, 7.6, 8.5], "RPBE": [-0.71, 0.67, 6.7, 7.8, 8.7], "bonds_at_the_saddle": "C–C 1.88 Å", "log10_prefactor": 13.7}, {"step": "CH3C* → CH2C* + H*", "times": "2", "rev-vdW-DF2": [0.04, 0.61, 7.1, 8.0, 8.7], "r²SCAN+rVV10": [-0.03, 0.6, 7.2, 8.1, 8.8], "optB88-vdW": [0.12, 0.67, 6.4, 7.5, 8.2], "RPBE": [0.21, 0.72, 5.9, 7.1, 7.9], "bonds_at_the_saddle": "C–H 1.66 Å", "log10_prefactor": 13.4}, {"step": "CH2C* → CHC* + H*", "times": "2", "rev-vdW-DF2": [-0.31, 0.39, 10.2, 10.7, 11.1], "r²SCAN+rVV10": [0.37, 10.4, 10.9, 11.2], "optB88-vdW": [-0.2, 0.46, 9.4, 10.0, 10.5], "RPBE": [-0.21, 0.46, 9.4, 10.1, 10.5], "bonds_at_the_saddle": "C–H 1.52 Å", "log10_prefactor": 14.1}, {"step": "2 CHC* → CCHCHC*", "rev-vdW-DF2": [-0.2, 1.27, -0.8, 1.6, 3.3], "r²SCAN+rVV10": [-0.11, 1.41, -2.3, 0.4, 2.2], "optB88-vdW": [-0.28, 1.22, -0.3, 2.0, 3.6], "RPBE": [-0.21, 1.32, -1.3, 1.1, 2.9], "bonds_at_the_saddle": "C–C 2.02 Å", "log10_prefactor": 12.8}, {"step": "CH* → C* + H*", "times": "2", "rev-vdW-DF2": [-0.12, 0.9, 5.1, 6.6, 7.6], "r²SCAN+rVV10": [-0.23, 0.88, 5.3, 6.8, 7.8], "optB88-vdW": [-0.03, 1.01, 4.0, 5.7, 6.8], "RPBE": [-0.03, 0.97, 4.4, 6.0, 7.1], "bonds_at_the_saddle": "C–H 1.47 Å", "log10_prefactor": 14.5}, {"step": "2 H* → H2*, with no saddle by assumption", "times": "8", "note": "Many starts of H2* fell apart as they relaxed on the learned potential PET-MAD, so the simulation lets it split and rejoin with no saddle, beside any path that has one. DFT didn't test that.", "reaction_energy_eV": {"rev-vdW-DF2": 0.81, "r²SCAN+rVV10": 0.92, "optB88-vdW": 0.74, "RPBE": 0.74}}, {"step": "H2* → H2(g)", "times": "8", "rev-vdW-DF2": [0.53, 0.53, 9.0, 9.9, 10.5], "r²SCAN+rVV10": [0.68, 0.68, 7.4, 8.6, 9.4], "optB88-vdW": [0.47, 0.47, 9.6, 10.4, 10.9], "RPBE": [0.32, 0.32, 11.3, 11.8, 12.1], "log10_prefactor": 14.6}, {"step": "Ru* → Ru(s)", "reaction_energy_eV": {"rev-vdW-DF2": -0.82, "r²SCAN+rVV10": -0.86, "optB88-vdW": -0.75, "RPBE": -0.7}}]}, {"dose": "O3", "sum": "2 CCHCHC* + 10 O3(g) + 6 C* → 14 CO2(g) + 2 H2O(g)", "steps": [{"step": "CCHCHC* → 2 CHC*", "times": "2", "rev-vdW-DF2": [0.2, 1.47, -1.1, 1.5, 3.4], "r²SCAN+rVV10": [0.11, 1.52, -1.6, 1.1, 3.0], "optB88-vdW": [0.28, 1.5, -1.4, 1.2, 3.1], "RPBE": [0.21, 1.53, -1.7, 1.0, 2.9], "bonds_at_the_saddle": "C–C 2.02 Å", "log10_prefactor": 14.5}, {"step": "O3(g) → 3 O*", "times": "10", "note": "No minimum was found for O3*, whose pieces stand for it.", "rev-vdW-DF2": [-10.74, 0.0, 5.1, 5.0, 5.0], "r²SCAN+rVV10": [-11.52, 0.0, 5.1, 5.0, 5.0], "optB88-vdW": [-10.78, 0.0, 5.1, 5.0, 5.0], "RPBE": [-9.54, 0.0, 5.1, 5.0, 5.0]}, {"step": "CHC* → CH* + C*", "times": "4", "rev-vdW-DF2": [-1.05, 0.52, 7.7, 8.6, 9.2], "r²SCAN+rVV10": [-1.2, 0.52, 7.7, 8.6, 9.2], "optB88-vdW": [-0.97, 0.58, 7.0, 8.1, 8.8], "RPBE": [-0.96, 0.55, 7.3, 8.3, 9.0], "bonds_at_the_saddle": "C–C 1.92 Å", "log10_prefactor": 13.2}, {"step": "CH* + O* → HCO*", "times": "4", "rev-vdW-DF2": [1.33, 1.9, -7.3, -3.7, -1.2], "r²SCAN+rVV10": [1.44, 2.04, -8.8, -5.0, -2.3], "optB88-vdW": [1.26, 1.81, -6.4, -3.0, -0.6], "RPBE": [1.3, 1.89, -7.3, -3.7, -1.2], "bonds_at_the_saddle": "C–O 1.90 Å", "log10_prefactor": 12.9}, {"step": "HCO* → CO* + H*", "times": "4", "rev-vdW-DF2": [-0.67, 0.53, 9.0, 9.8, 10.4], "r²SCAN+rVV10": [-0.71, 0.48, 9.5, 10.3, 10.8], "optB88-vdW": [-0.6, 0.59, 8.3, 9.2, 9.9], "RPBE": [-0.81, 0.52, 9.1, 9.9, 10.5], "bonds_at_the_saddle": "C–H 1.49 Å", "log10_prefactor": 14.5}, {"step": "C* + O* → CO*", "times": "10", "rev-vdW-DF2": [0.78, 2.29, -10.9, -6.7, -3.7], "r²SCAN+rVV10": [0.95, 2.45, -12.6, -8.1, -4.9], "optB88-vdW": [0.69, 2.28, -10.8, -6.6, -3.6], "RPBE": [0.52, 2.25, -10.5, -6.4, -3.4], "bonds_at_the_saddle": "C–O 1.76 Å", "log10_prefactor": 13.4}, {"step": "CO* + O* → CO2*", "times": "14", "rev-vdW-DF2": [1.28, 1.52, -3.3, -0.5, 1.5], "r²SCAN+rVV10": [1.24, 1.58, -4.0, -1.0, 1.0], "optB88-vdW": [1.27, 1.46, -2.7, 0.1, 2.0], "RPBE": [1.4, 1.51, -3.2, -0.4, 1.6], "bonds_at_the_saddle": "C–O 1.68 Å", "log10_prefactor": 12.9}, {"step": "CO2* → CO2(g)", "times": "14", "rev-vdW-DF2": [0.86, 0.86, 7.4, 9.0, 10.1], "r²SCAN+rVV10": [1.14, 1.14, 4.4, 6.5, 8.0], "optB88-vdW": [0.79, 0.79, 8.1, 9.6, 10.6], "RPBE": [-0.15, 0.0, 13.0, 13.1, 13.1], "log10_prefactor": 16.5}, {"step": "H* + O* → OH*", "times": "4", "rev-vdW-DF2": [0.59, 1.33, -0.3, 2.1, 3.8], "r²SCAN+rVV10": [0.61, 1.43, -1.4, 1.2, 3.0], "optB88-vdW": [0.55, 1.32, -0.2, 2.1, 3.8], "RPBE": [0.6, 1.34, -0.4, 2.0, 3.7], "bonds_at_the_saddle": "O–H 1.35 Å", "log10_prefactor": 13.8}, {"step": "2 OH* → H2O* + O*", "times": "2", "rev-vdW-DF2": [0.23, 0.61, 6.4, 7.5, 8.3], "r²SCAN+rVV10": [0.36, 0.72, 5.2, 6.5, 7.4], "optB88-vdW": [0.21, 0.56, 6.9, 7.9, 8.6], "RPBE": [-0.07, 0.46, 8.0, 8.8, 9.4], "bonds_at_the_saddle": "O–H 1.05 Å, H–O 1.48 Å", "log10_prefactor": 12.8}, {"step": "H2O* → H2O(g)", "times": "2", "rev-vdW-DF2": [0.65, 0.65, 8.6, 9.6, 10.3], "r²SCAN+rVV10": [0.78, 0.78, 7.3, 8.5, 9.4], "optB88-vdW": [0.66, 0.66, 8.5, 9.6, 10.2], "RPBE": [0.26, 0.26, 12.8, 13.1, 13.1], "log10_prefactor": 15.4}]}]}, "competing_reactions": {"fastest_steps_of_each_reactant_and_ligand": {"Ru(EtCp)(dmpd)*": [{"step": "Ru(EtCp)(dmpd)* → Ru(cyclo[C(CHCH3)CHCHCHCH])(dmpd)* + H*", "values": "as above"}, {"step": "Ru(EtCp)(dmpd)* → Ru(EtCp)* + dmpd*", "note": "Its top isn't a converged saddle, but is held where a learned potential's was.", "rev-vdW-DF2": [-3.43, 0.49, 8.2, 9.0, 9.6], "r²SCAN+rVV10": [-3.63, 0.44, 8.8, 9.5, 10.0], "optB88-vdW": [-3.33, 0.52, 8.0, 8.8, 9.4], "RPBE": [-3.06, 0.54, 7.7, 8.7, 9.3], "log10_prefactor": 13.4}, {"step": "Ru(EtCp)(dmpd)* → Ru(CH3C(CH2)CC(CH2)CH3)(EtCp)* + H*", "rev-vdW-DF2": [-3.09, 0.87, 6.5, 7.9, 8.9], "r²SCAN+rVV10": [-3.3, 0.92, 6.0, 7.5, 8.5], "optB88-vdW": [-2.87, 0.96, 5.6, 7.1, 8.2], "RPBE": [-2.33, 0.74, 7.9, 9.0, 9.8], "bonds_at_the_saddle": "C–H 1.60 Å", "log10_prefactor": 15.5}, {"step": "Ru(EtCp)(dmpd)* → Ru(EtCp)(dmpd)(g)", "rev-vdW-DF2": [1.8, 1.8, -1.7, 1.8, 4.1], "r²SCAN+rVV10": [2.29, 2.29, -6.8, -2.5, 0.5], "optB88-vdW": [1.74, 1.74, -1.1, 2.2, 4.6], "RPBE": [-0.75, 0.0, 13.0, 13.1, 13.1], "log10_prefactor": 17.6}], "dmpd*": [{"step": "dmpd* → CH3C(CH2)CC(CH2)CH3* + H*", "values": "as above"}, {"step": "dmpd* + O* → CH3C(CH2)CC(CH2)CH3* + OH*", "rev-vdW-DF2": [0.18, 1.39, -0.3, 2.1, 3.8], "r²SCAN+rVV10": [0.16, 1.48, -1.2, 1.3, 3.2], "optB88-vdW": [0.16, 1.41, -0.4, 2.0, 3.7], "RPBE": [0.18, 1.43, -0.7, 1.8, 3.5], "bonds_at_the_saddle": "C–H 1.45 Å, H–O 1.34 Å", "log10_prefactor": 14.4}], "(EtCp)*": [{"step": "(EtCp)* → cyclo[C(CHCH3)CHCHCHCH]* + H*", "rev-vdW-DF2": [-0.62, 0.0, 13.0, 13.1, 13.1], "r²SCAN+rVV10": [-0.72, 0.0, 13.0, 13.1, 13.1], "optB88-vdW": [-0.56, 0.07, 13.0, 13.1, 13.1], "RPBE": [-0.52, 0.06, 13.0, 13.1, 13.1], "bonds_at_the_saddle": "C–H 1.44 Å", "log10_prefactor": 13.1}, {"step": "(EtCp)* → cyclo[C(CH2CH2)CHCHCHCH]* + H*", "rev-vdW-DF2": [-0.31, 0.46, 9.1, 9.7, 10.1], "r²SCAN+rVV10": [-0.39, 0.47, 9.0, 9.6, 10.1], "optB88-vdW": [-0.23, 0.55, 8.1, 8.9, 9.5], "RPBE": [-0.12, 0.64, 7.1, 8.1, 8.7], "bonds_at_the_saddle": "C–H 1.56 Å", "log10_prefactor": 13.7}, {"step": "(EtCp)* + O* → cyclo[C(CHCH3)CHCHCHCH]* + OH*", "rev-vdW-DF2": [-0.03, 1.2, 1.4, 3.5, 5.0], "r²SCAN+rVV10": [-0.12, 1.29, 0.5, 2.7, 4.3], "optB88-vdW": [-0.01, 1.25, 1.0, 3.1, 4.6], "RPBE": [0.08, 1.27, 0.8, 3.0, 4.5], "bonds_at_the_saddle": "C–H 1.44 Å, H–O 1.35 Å", "log10_prefactor": 14.1}]}, "the_precursor_alone": {"about": "One dose and purge of the precursor on the clean face at 400 °C, in rev-vdW-DF2's simulation.", "gases_given_off_less_taken_up_per_nm2": {"H2(g)": 5.0, "Ru(EtCp)(dmpd)(g)": -0.59}, "left_on_each_nm2": {"C*": 4.1, "CCHCHC*": 0.59, "CCHCHCC*": 0.31, "C2*": 0.071}, "one_of_its_routes": "Ru(EtCp)(dmpd)(g) → Ru(s) + CCHCHCC* + CCHCHC* + 8 H2(g) + 5 C*", "steps": [{"step": "Ru(EtCp)(dmpd)(g) → Ru(EtCp)(dmpd)*", "values": "as above"}, {"step": "Ru(EtCp)(dmpd)* → Ru(cyclo[C(CHCH3)CHCHCHCH])(dmpd)* + H*", "values": "as above"}, {"step": "Ru(cyclo[C(CHCH3)CHCHCHCH])(dmpd)* → Ru(dmpd)* + cyclo[C(CHCH3)CHCHCHCH]*", "values": "as above"}, {"step": "Ru(dmpd)* → Ru* + dmpd*", "values": "as above"}, {"step": "dmpd* → CH3C(CH2)CC(CH2)CH3* + H*", "values": "as above"}, {"step": "CH3C(CH2)CC(CH2)CH3* → CH3C(CH)CC(CH2)CH3* + H*", "values": "as above"}, {"step": "CH3C(CH)CC(CH2)CH3* → CH3C(CH)CC(CH)CH3* + H*", "values": "as above"}, {"step": "CH3C(CH)CC(CH)CH3* → CH3C(C)CC(CH)CH3* + H*", "values": "as above"}, {"step": "cyclo[C(CHCH3)CHCHCHCH]* → cyclo[C(CHCH2)CHCHCHCH]* + H*", "values": "as above"}, {"step": "cyclo[C(CHCH2)CHCHCHCH]* → cyclo[C(CHCH)CHCHCHCH]* + H*", "values": "as above"}, {"step": "CH3C(C)CC(CH)CH3* → CH3C(C)CH* + CH3CC*", "values": "as above"}, {"step": "cyclo[C(CHCH)CHCHCHCH]* → cyclo[C(CHC)CHCHCHCH]* + H*", "values": "as above"}, {"step": "cyclo[C(CHC)CHCHCHCH]* → CHCHCHCHCCHC*", "values": "as above"}, {"step": "CHCHCHCHCCHC* → CCHCHCHCCHC* + H*", "values": "as above"}, {"step": "CCHCHCHCCHC* → CCHCCHCHCC* + H*", "values": "as above"}, {"step": "CCHCCHCHCC* → CHCCHCHCC* + C*", "values": "as above"}, {"step": "CHCCHCHCC* → CCHCHCC* + CH*", "values": "as above"}, {"step": "CH3C(C)CH* → CH3CC* + CH*", "values": "as above"}, {"step": "CH3CC* → CH3C* + C*", "times": "2", "values": "as above"}, {"step": "CH3C* → CH2C* + H*", "times": "2", "values": "as above"}, {"step": "CH2C* → CHC* + H*", "times": "2", "values": "as above"}, {"step": "2 CHC* → CCHCHC*", "values": "as above"}, {"step": "CH* → C* + H*", "times": "2", "values": "as above"}, {"step": "2 H* → H2*, with no saddle by assumption", "times": "8", "values": "as above"}, {"step": "H2* → H2(g)", "times": "8", "values": "as above"}, {"step": "Ru* → Ru(s)", "values": "as above"}]}, "by_thermodynamics": {"about": "Each reactant's most favourable overall reaction by itself or with the film, whatever its rate, among the calculated solids and this network's gases, by rev-vdW-DF2's free energy at 300 °C.", "Ru(EtCp)(dmpd)": {"reaction": "Ru(EtCp)(dmpd)(g) → Ru(s) + 9 C(s) + 5 CH4(g)", "electronic energy, and free energy at 200, 300 and 400 °C with each gas at 1 bar, in eV": {"rev-vdW-DF2": [-5.27, -7.92, -8.41, -8.88], "r²SCAN+rVV10": [-5.35, -8.01, -8.5, -8.97], "optB88-vdW": [-5.42, -8.07, -8.56, -9.03], "RPBE": [-4.61, -7.27, -7.76, -8.23]}, "agreement": "The functionals agree on the sign at 300 °C, where they differ by up to 0.80 eV, or 10% of its mean size."}, "O3": {"reaction": "3/2 Ru(s) + O3(g) → 3/2 RuO2(s)", "electronic energy, and free energy at 200, 300 and 400 °C with each gas at 1 bar, in eV": {"rev-vdW-DF2": [-6.59, -5.51, -5.3, -5.09], "r²SCAN+rVV10": [-7.4, -6.32, -6.11, -5.9], "optB88-vdW": [-7.05, -5.96, -5.75, -5.54], "RPBE": [-5.23, -4.15, -3.94, -3.73]}, "agreement": "The functionals agree on the sign at 300 °C, where they differ by up to 2.17 eV, or 41% of its mean size."}}, "decomposition_in_the_gas": {"method": "Single points in Gaussian bases in our DFT code, on PBE0-D3(BJ) structures, for the single steps that a search with the learned potential OrbMol-v2 found likeliest. Saddles have transition-state theory's rates, and bonds that break without one a ceiling, from rejoining at every collision. The rates are for 10 Pa of the vapour in 100 Pa of N2, and are forward ones alone, so less is lost where the products rejoin. Surfaces, chains and routes of several steps aren't counted, and can be far faster. Against 5 measured rates of silanes' and aluminium alkyls' eliminations at high pressure, the rates were off by a mean factor of 18.1 in ωB97M-V, 19.8 in PBE0-D3(BJ) and 86.0 in r²SCAN-D4. As free-energy barriers, in ωB97M-V, 8 differences between them of over 0.2 eV (0.68 on average) were 29% off, and 100% had the right sign. So ωB97M-V missed our pass mark (tenfold, with differences under 50% off and 85% right in sign). No transition metal's rate was checked, nor the slowing at low pressure. These rates aren't in the simulation.", "Ru(EtCp)(dmpd)": {"fastest_at_400_°C": "Ru(EtCp)(dmpd) → Ru(cyclo[C(CH2)CHCHCHCH])(dmpd) + CH3", "log10 of a ceiling on the calculated channels' forward rate per second at 200, 300 and 400 °C": {"ωB97M-V": [-18.6, -11.9, -7.2], "PBE0-D3(BJ)": [-16.9, -10.5, -6.0], "r²SCAN-D4": [-13.4, -7.6, -3.6], "ωB97M(2)": [-18.8, -12.1, -7.4]}}, "O3": {"fastest_at_400_°C": "O3 → O2 + O", "log10 of a ceiling on the calculated channels' forward rate per second at 200, 300 and 400 °C": {"ωB97M-V": [0.5, 1.8, 2.7], "PBE0-D3(BJ)": [0.5, 1.8, 2.7], "r²SCAN-D4": [-1.4, 0.2, 1.4], "ωB97M(2)": [0.3, 1.6, 2.5], "CCSD(T)": [-1.6, 0.1, 1.3]}}}}, "simulated_growth": {"about": "Simulated every 25 °C. Growth is the metal's atoms a nm² in the last cycle, and counts from 0.15. It's unlimited, as in chemical vapour deposition, if it's over 30 or if a dose of the precursor by itself still deposits over a quarter as much after 200 to 1,900 s of it, on the shared steps, which lack any traps or routes that this cycle's add. That deposit may then still be changing, by tenfold or more. What one reactant deposits otherwise is named at about that share, and etching is a net loss of the metal. Such rates assume an endless supply of gas. Self-limited growth needn't be saturated, since the cycle may clear the residues that stop a reactant by itself. A window is where growth is self-limited, the metal's share of the deposit is within 9 at.% of the film's, the precursor doesn't go on depositing with its residues, and no foreign solid is named. One is named only if it's favoured at the end of every dose (in unlimited growth, of the precursor's), among the elements and the incomplete set of compounds, nearly all binary, that were calculated. The face also has to hold over one atom a nm² of each of its foreign elements, even if only in whole ligands, so a solid may be favoured within a window too. Of several, the one that gains most for each of its atoms is named, though another may be more stable. All four functionals put every checked deposition from a halide, a carbonyl or RuO4 too far uphill, by about half of its enthalpy's mean size, so a lack of growth, or etching, may be false even where they agree.", "doubt": "The precursor's carbon has no sink in the model's main runs, so any that stays shuts the face, and limits the growth by assumption. A lack of deposition by the precursor alone, or a window's upper end, is therefore no sign that it's stable. In the other limit, if its carbon can also become graphite with no barrier, which may be too easy, the precursor alone first goes on depositing at 300 °C in rev-vdW-DF2. Only bare C atoms and chains become graphite, so any other fragments can jam the face, and delay that by over 100 K. RuO3 leaves as fast as its vapour pressure in the model allows at 650 °C in r²SCAN+rVV10. That rate is an upper bound, and the pressure can be several powers of ten off, so any etching, onset or end of growth there is unsure. Up to 400 °C the film is etched as RuO4 in only some functionals (325 to 400 °C in RPBE), so that may be their error. Near or below the simulated amounts of O*, DFT's layers rebuild the face or react, so their saturation is unsure, and a real face may go on reacting. Whether rev-vdW-DF2 has a window rests on which adsorbates are assumed to crowd each other.", "rev-vdW-DF2": {"outcomes": {"50 to 175 °C": "no growth of Ru, with solid RuO2 favoured", "200 to 600 °C": "self-limited growth", "625 to 650 °C": "etching"}, "°C": [100, 150, 200, 250, 300, 350, 400], "Ru in a cycle": [0, 0, 0.83, 1.2, 1.1, 1.1, 1.1], "Ru from the precursor alone, with no sink for its carbon": [0, 0, 0, 0, 0, 0, 0], "Ru from the precursor alone, if its residues can form solids, and its carbon graphite, with no barrier": [0, 0.03, 0, 0, 0.2, 5.8, 49], "C left in broken ligands by its first dose": [18, 17, 14, 11, 9.8, 8.9, 8.3], "at_175_°C_where_the_cycles_give_no_growth": {"left_on_each_nm2": {"O*": 15, "CCHCHC*": 2.4, "CCHCHCCHC*": 0.71, "RuO(dmpd)*": 0.45}}}, "r²SCAN+rVV10": {"outcomes": {"50 to 200 °C": "no growth of Ru, with solid RuO2 favoured", "225 to 650 °C": "self-limited growth"}, "°C": [100, 150, 200, 250, 300, 350, 400], "Ru in a cycle": [0, 0, 0, 1.4, 1.3, 1.3, 1.4], "Ru from the precursor alone, with no sink for its carbon": [0, 0, 0, 0, 0, 0, 0], "Ru from the precursor alone, if its residues can form solids, and its carbon graphite, with no barrier": [0, 0, 0, 0, 0, 0.57, 5.5], "C left in broken ligands by its first dose": [19, 20, 18, 17, 15, 14, 13], "at_200_°C_where_the_cycles_give_no_growth": {"left_on_each_nm2": {"O*": 14, "CCHCHC*": 2.4, "RuO(dmpd)*": 0.7, "CCHCHCCHC*": 0.3}}}, "optB88-vdW": {"outcomes": {"50 to 175 °C": "no growth of Ru, with solid RuO2 favoured", "200 to 575 °C": "self-limited growth", "600 °C": "no growth of Ru", "625 to 650 °C": "etching"}, "°C": [100, 150, 200, 250, 300, 350, 400], "Ru in a cycle": [0, 0, 0.61, 1.0, 0.95, 0.88, 0.8], "Ru from the precursor alone, with no sink for its carbon": [0, 0, 0, 0, 0, 0, 0], "Ru from the precursor alone, if its residues can form solids, and its carbon graphite, with no barrier": [0, 0, 0, 0, 1.8, 8.3, 110], "C left in broken ligands by its first dose": [18, 16, 14, 11, 8.1, 6.9, 6.3], "at_175_°C_where_the_cycles_give_no_growth": {"left_on_each_nm2": {"O*": 14, "CCHCHC*": 2.3, "CCHCHCCHC*": 0.55, "RuO(dmpd)*": 0.53}}}, "RPBE": {"outcomes": {"50 to 250 °C": "no growth of Ru, with solid RuO2 favoured", "275 to 650 °C": "etching"}, "°C": [100, 150, 200, 250, 300, 350, 400], "Ru in a cycle": [0, 0, 0, -0.0056, -0.25, -0.36, -0.51], "Ru from the precursor alone, with no sink for its carbon": [0, 0, 0, 0, 0, 0, 0], "Ru from the precursor alone, if its residues can form solids, and its carbon graphite, with no barrier": [0, 0, 0, 0, 0, 0, 0], "C left in broken ligands by its first dose": [0, 0, 0, 0, 0, 0, 0], "at_250_°C_where_the_cycles_give_no_growth": {"left_on_each_nm2": {"O*": 10}}}, "rev-vdW-DF2, if every adsorbate crowds every other": {"50 to 125 °C": "no growth of Ru, with solid RuO2 favoured", "150 to 325 °C": "no growth of Ru, with solid C favoured", "350 to 475 °C": "no growth of Ru, with solid RuO2 favoured", "500 °C": "etching, with solid RuO2 favoured", "525 to 650 °C": "etching"}}, "one_simulated_cycle": {"about": "Cycle 3 of rev-vdW-DF2's simulation at 300 °C, on each nm². Only the largest amounts are given.", "doses": [{"dose": "Ru(EtCp)(dmpd)", "gases_given_off_less_taken_up": {"H2(g)": 6.9, "CO2(g)": 2.1, "H2O(g)": 1.9, "Ru(EtCp)(dmpd)(g)": -1.1, "CO(g)": 0.54}, "left_after_its_purge": {"O*": 6.5, "CCHCHC*": 2.0, "C*": 1.6, "CCC*": 0.54, "CCHCHCCHC*": 0.29}}, {"dose": "O3", "gases_given_off_less_taken_up": {"O2(g)": 24000000, "O3(g)": -16000000, "CO2(g)": 13, "H2O(g)": 2.5}, "left_after_its_purge": {"O*": 13}}]}, "simulated_window_up_to_400_°C": {"rev-vdW-DF2": "200 to 400 °C", "r²SCAN+rVV10": "225 to 400 °C", "optB88-vdW": "200 to 400 °C", "RPBE": "none", "agreement": "The functionals disagree on whether there is one.", "rev-vdW-DF2, if every adsorbate crowds every other": "none", "what the precursor's own deposition leaves of each window if its carbon can also become graphite with no barrier": {"rev-vdW-DF2": "200 to 300 °C", "r²SCAN+rVV10": "225 to 325 °C", "optB88-vdW": "200 to 275 °C"}, "caveat": "Within rev-vdW-DF2's window, a long dose of the precursor by itself favours solid C. It might go on decomposing on that solid, which the model can't show, so a real window may end far lower.", "solids_within_a_cycle": "At 300 °C rev-vdW-DF2 favours solid C after Ru(EtCp)(dmpd), by 0.43 eV an atom; and RuO2 after O3, by 0.71 eV an atom. The model keeps such atoms on top, for another dose to remove, so a real film may be less pure, or that solid."}}